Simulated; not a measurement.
{"formula": "CrPSe4", "space_group": "C2/m", "property": "altermagnetism and spin splitting", "method": {"name": "r²SCAN+rVV10", "program": "dft", "known_error": "Its classing of a given order agreed with a second analysis for all 137 antiferromagnets in our tests, so it is as sure as the calculated order and structure."}, "notes": ["The remaining notes are on the crystal's structure and ground state.", "Without a U, the gap in r²SCAN+rVV10 of a compound with moments on an open d shell can be several times too narrow.", "r²SCAN+rVV10 can choose the wrong magnetic order, or give one to a crystal that really has none."], "values": {"is_altermagnet": false, "largest_spin_moment_within_a_sphere_μB": 2.87}, "structure": {"cell": {"a": 11.559, "b": 7.596, "c": 6.42, "beta": 91.39}, "sites": [["Cr", "4g", 0, 0.2457, 0], ["P", "4i", 0.2046, 0, 0.8396], ["Se", "4i", 0.1255, 0, 0.1568], ["Se", "4i", 0.3989, 0, 0.8004], ["Se", "8j", 0.1345, 0.2401, 0.6979]], "relaxed_in": "r²SCAN+rVV10", "starting_structure": "a calculated one, made by putting other elements into a structure from the Materials Project or the Crystallography Open Database and relaxing it with the learned potential PET-OMat"}, "ground_state": {"method": "r²SCAN+rVV10", "program": "dft", "energy_above_hull_meV_per_atom": 0, "magnetic_order": "antiferromagnetic"}, "notes_on_the_results": {"notes": ["In the calculated order, spins are parallel out to 5.78 Å, and opposed in all of the Cr–Cr pairs at 6.42 Å and in none at 6.92 Å. The real crystal's pattern can be another.", "It isn't an altermagnet, since a translation takes one spin's atoms to the other's, which makes the two spins' bands the same at every k-point. None of the orders that were searched is one."]}}